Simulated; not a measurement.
{"formula": "LaMg8Al4", "space_group": "I4/mmm", "property": "optical response and colour of a metal", "method": {"name": "r²SCAN", "program": "dft", "known_error": "In our tests on 21 metals, its reflectance near 633 nm missed the measured one by 4 percentage points in the median, but by 19 to 28 in copper, TiN and AuAl₂, and in an earlier test by 38 in VN."}, "notes": ["The spectrum is that of independent particles, without local fields or spin–orbit coupling. The free electrons' damping isn't calculated, but taken as 0.1 eV. The transitions between bands are smeared by 0.1 eV, and their lifetimes, which would smooth peaks and dips, are left out.", "A reflectance is a flat surface's at normal incidence, and the colour is that of its mirror reflection in daylight. They and ε are means over polarisations. The film is free-standing and has that mean ε, and the sunlight is AM1.5G. The sphere is far smaller than the wavelength, and a value for a range is a mean over photon energy.", "r²SCAN misplaces the f levels of La, so the transitions from or to them are unreliable.", "The lowest plasmon is taken as the first energy at which ε₁ rises through zero with an ε₂ under 2, or under 5 if that zero is sharp. The strongest peak of energy loss can lie far higher. Over 8 eV ε₁ often grazes zero, so the plasmon can be many eV wide, and another zero could have counted. Its energy hasn't been tested against measurement."], "structure": {"cell": {"a": 9.887, "c": 5.713}, "sites": [["La", "2a", 0, 0, 0], ["Mg", "8i", 0.3508, 0, 0], ["Mg", "8j", 0.2842, 0.5, 0], ["Al", "8f", 0.25, 0.25, 0.25]], "relaxed_in": "r²SCAN", "starting_structure": "a calculated one from the Materials Project"}, "values": {"unscreened_plasma_energy_of_free_electrons_eV": 4.83, "least_unscreened_plasma_energy_over_polarisations_eV": 3.98, "polarisation_of_plasmon_and_onset": "along c", "lowest_plasmon_eV": 12.12, "interband_onset_eV": null, "reflectance_percent": {"450 nm": 75, "550 nm": 77, "633 nm": 76, "650 nm": 76}, "permittivity_at_633_nm": {"ε1": -23, "ε2": 28}, "interband_ε2": {"0.5 eV": 86, "0.75 eV": 77, "1 eV": 54, "1.25 eV": 49, "1.5 eV": 41, "2 eV": 26, "3 eV": 9.6, "5 eV": 2.6}, "plasmonic_quality_−ε1/ε2_at_633_nm": 0.84, "colour_CIELAB": {"L*": 90, "a*": 0, "b*": 1, "C*": 1}, "sunlight_absorbed_by_an_opaque_piece_percent": 24, "daylight_through_a_10_nm_film_percent": 16, "width_of_hyperbolic_range_eV": 0.0, "absorption_of_a_small_sphere_in_water_um2_per_um3": {"400 to 700 nm": 9.9, "700 to 1350 nm": 2.6}, "mean_interband_ε2_from_800_to_2500_nm": 60}, "ground_state": {"method": "r²SCAN", "program": "dft", "energy_above_hull_meV_per_atom": 28, "magnetic_order": "none"}, "notes_on_the_results": {"notes": ["The free electrons' plasma energy is 4.83 eV (4.0 across c and 6.2 along c). The plasmon is given for light polarised along c, where the crystal conducts best. With the transitions between bands, the lowest plasmon lies at 12.12 eV, where that polarisation's ε₁ rises through zero and ε₂, with the free electrons' part, is 0.09.", "For light polarised along c, the ε₂ of the transitions between bands is already over 1 at 0.3 eV, the lowest energy that is looked at, so no onset is given. A clear window, in which it stays under 1 just above the plasmon, is looked for only where the plasmon lies under 5 eV.", "At 633 nm, depending on the polarisation, it reflects 75% across c and 79% along c, a contrast of 5 points by the unrounded values.", "The absorption of a small sphere of it in water has no strong, clear peak between 0.5 and 5 eV, but rises to 118 μm² per μm³ by 5 eV. The sphere's plasmon needs ε₁ near −3.5 and a small ε₂."]}, "run_times": {"this_property": ["r²SCAN single point with independent-particle optics (13 atoms, 256 k-points, 128-point k-mesh for the optics, 147 bands, k·p interpolation between the k-points): 2.2 min on 4 vCPUs (AMD EPYC)."]}}